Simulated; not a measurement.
{"subject": "A step of wet etching: the Si–N bond of Si(NH₂)₂F–NHSiH₃, attacked in water by HF, with 2 further water molecules", "context": "The cluster is a free molecule that stands for one site of silicon nitride, with no lattice to hold it. The etchant is met in dilute HF. Clusters and etchants are crossed systematically, so this needn't be a workable etch, and one step's rate isn't a film's etch rate.", "cluster_smiles": "N[Si:1](N)(F)[NH:2][SiH3]", "etchant_smiles": "[FH:3]", "numbered_atoms": "1 is the centre, 2 leaves it, and 3 or an atom like it attacks. Protons on N, O, S and halogens are free to move, so the names are of the starting forms.", "total_charge": 0, "method": {"search": "A learned potential (OrbMol-v2), with a correction for the solvent that we fitted to DFT, searched at random for the complexes, intermediates and saddles, with protons passing directly or by way of the other molecules. It kept only paths on which the named etchant breaks the named bond, though a water may bind the centre too, and which leave the cluster's other bonds whole. So an attack by another of the molecules, on another bond or on a capping group may be faster. Most of that search ran on a quicker network that we taught to copy the potential, which then refined the lowest. All structures are closed shells, so no path by way of radicals, or of the solid's own electrons and holes, was searched.", "structures_and_vibrations": "B3LYP-D4 in PySCF, in a C-PCM continuum of water with SMD's radii (but at least 2 Å for metals), then converged the lowest candidates, followed each saddle downhill to both its ends by relaxations in short steps, and gave the vibrations, by differences of its forces. Its basis is def2-SVP on H to F, and def2-TZVP on heavier atoms without the main groups' f functions, with diffuse functions on N, chalcogens and halogens. Every structure, vibration and energy here is from DFT or beyond. ", "energies": "Final energies are single points by PySCF, in the def2-TZVPD basis with density fitting, in SMD's continuum of water at 25 °C, with SMD18's radii for Br and I and at least 2 Å for each metal. Elements past Kr have def2's scalar-relativistic core potentials, and there is no other relativity, no spin–orbit coupling and no counterpoise correction. The second continuum is C-PCM, with 1.2 times the van der Waals radii (1.32 Å for H, and at least 2.4 Å for metals) and no surface tensions. The values in a vacuum are on the same structures. There most ions with two or more negative charges don't bind their last electrons, which only the basis holds in. CCSD(T) is a composite estimate of its basis limit in a vacuum, with ωB97M-V's solvation energy added: Hartree–Fock in quadruple zeta, MP2's correlation extrapolated from triple and quadruple zeta (both by PySCF), and Psi4's DLPNO-CCSD(T) less its local MP2 in triple zeta, with its normal cut-offs, but for a tight one on pairs and looser ones on triples. The bases are jun-cc-pV(n+d)Z for H, B to F and Al to Cl, cc-pwCVnZ for the d block, and aug-cc-pwCVnZ less its highest diffuse shell for the heavier p block, with core potentials from Cu on. The d block's outer cores and the heavier p block's d shells are correlated, and other cores are frozen. On 14 small reactions of ours, the local approximation was 0.014 eV (0.6% of their mean size) from canonical CCSD(T) on average, and at most 0.04 eV (3%), and bound every complex a little too weakly.", "charges_and_bond_orders": "Charges, Wiberg's bond orders (both in intrinsic atomic orbitals) and frontier levels are ωB97M-V's in SMD. Atoms are numbered by their lines in that point's own structure, and angles are in degrees.", "free_energies": "A free energy adds to each method's energy the zero-point and thermal terms of a rigid rotor and harmonic oscillator, with Grimme's free-rotor entropy for soft modes, at 1 mol/L. Each state is the lowest arrangement that was found for it, with no symmetry number or entropy of conformers, so values are for one bond. Changes of conformer and of hydrogen bonds, the moves of protons away from an intermediate's centre or within the reactants' and products' complexes, and a metal's uptake of water are all taken to be fast.", "barriers_and_rates": "The barrier is the largest rise in free energy along the path, from the separate reactants, their complex, or any intermediate that is reached before that rise's top. B3LYP-D4, with estimated thermal terms, judges which minima off the path are so reached. But where such a minimum seemed deep enough to raise the barrier, and its way in lay within about 30 kJ/mol of that top, ωB97M-V at 25 °C settles it for all methods. Every method's barrier is along the path that is lowest by ωB97M-V, which needn't be its own lowest. Rates are Eyring's, with no tunnelling or recrossing. The continuum is that of pure water at 25 °C at every temperature, which is a rough stand-in for a hot or concentrated bath, and its own entropy is counted in the energy. Bringing molecules together costs a gas's entropy here, so a barrier from the separate reactants probably grows too fast with temperature, by roughly 15 kJ/mol in 100 K, and these rates give no reliable activation energy."}, "known_errors": "These calculations missed their check against measurements, in every method. On 31 measured rates of molecules in water, ωB97M-V's barriers are 13 kJ/mol (17%) off on average, which is over a hundredfold in rate. It orders 49 of 53 clearly different pairs of molecules' rates rightly, but its differences are about as far off as the measured ones are large. Against 19 etch rates of Si, Ge and their compounds, each taken as one site's barrier, it's 27 kJ/mol (30%) off, and orders only 16 of 21 clear pairs rightly, so it doesn't predict selectivities. Its 22 activation energies are 30 kJ/mol (51%) too low on average. No molecule tested an oxidation, fluoride's attack on Si, or any bond of Si or Ge but Si–O, and nothing tested HfO₂, ZrO₂, a low-k film or any III–V compound but AlN. For Si–N bonds, ωB97M-V's barriers are 38 kJ/mol (40%) too low on average against six etch rates of silicon nitride, and they wrongly make it faster than silica in dilute HF. In our own tests, three new searches in place of the one, with an earlier and less thorough way of following them up, moved 102 barriers by 4 kJ/mol (6%) on average, 13 of them by over 10, and by at most 26. Converging and vibrating the structures again in a triple-zeta basis on every atom moved 21 smaller cases' barriers by 1.2 kJ/mol (1.4%) on average, and by at most 4. The forces leave out the grid's response. Adding it, on a finer grid, moved 34 structures' free energies by 0.3 kJ/mol on average (0.4% of a typical barrier), and by at most 3.", "separate_reactants": {"about": "The zero of every level is the cluster alone at 1 mol/L, and the etchant together with its waters at 1 mol/L, each in the continuum.", "cluster": {"centre": "Si2", "centre's_charge": 1.85, "centre's_neighbours": [{"atoms": "Si2–N5", "group": "NH(Si), which leaves", "length_ang": 1.715, "bond_order": 0.76, "charge": -1.21, "hydrogen_bonds_accepted": 0}, {"atoms": "Si2–N1", "group": "NH₂", "length_ang": 1.704, "bond_order": 0.82, "charge": -1.06, "hydrogen_bonds_accepted": 0, "angle_from_the_leaving_atom": 121}, {"atoms": "Si2–N3", "group": "NH₂", "length_ang": 1.691, "bond_order": 0.86, "charge": -1.05, "hydrogen_bonds_accepted": 0, "angle_from_the_leaving_atom": 106}, {"atoms": "Si2–F4", "group": "F", "length_ang": 1.635, "bond_order": 0.59, "charge": -0.6, "hydrogen_bonds_accepted": 0, "angle_from_the_leaving_atom": 104}], "highest_filled_eV": -9.524, "lowest_empty_eV": 0.815}, "etchant_with_its_waters": {"molecules": "HF + 2 H₂O", "highest_filled_eV": -11.916}}, "mechanism": "associative: the centre takes a new group, and the bond breaks afterwards", "lowest_path_found": [{"point": "the reactants' complex", "molecules": "Si₂H₉N₃F⁺ + F⁻ + 2 H₂O", "free_energy_at_25_C_kJ_per_mol": {"ωB97M-V": 22.7, "PBE0-D3(BJ)": 15.8, "r²SCAN-D4": 12.0, "LC-ωPBE-D3(BJ)": 20.7, "CCSD(T)": 28.3, "ωB97M-V in C-PCM": 33.4}, "energy_without_thermal_terms_by_ωB97M-V_kJ_per_mol": -41.0, "centre": "Si2", "centre's_charge": 1.9, "centre's_neighbours": [{"atoms": "Si2–N5", "group": "NH(Si), which leaves", "length_ang": 1.676, "bond_order": 0.87, "charge": -1.21, "hydrogen_bonds_accepted": 0}, {"atoms": "Si2–N1", "group": "NH₂", "length_ang": 1.688, "bond_order": 0.87, "charge": -1.03, "hydrogen_bonds_accepted": 1, "angle_from_the_leaving_atom": 115}, {"atoms": "Si2–N3", "group": "NH₃", "length_ang": 1.811, "bond_order": 0.59, "charge": -0.83, "hydrogen_bonds_accepted": 0, "angle_from_the_leaving_atom": 111}, {"atoms": "Si2–F4", "group": "F", "length_ang": 1.612, "bond_order": 0.63, "charge": -0.57, "hydrogen_bonds_accepted": 0, "angle_from_the_leaving_atom": 109}]}, {"point": "saddle 1", "what": "Between the two ends of its descents, Si2–F7 forms.", "unstable_mode_per_cm": "94i", "that_mode_mostly_changes": ["Si2–F7"], "free_energy_at_25_C_kJ_per_mol": {"ωB97M-V": 22.2, "PBE0-D3(BJ)": 24.3, "r²SCAN-D4": 16.6, "LC-ωPBE-D3(BJ)": 22.9, "CCSD(T)": 28.6, "ωB97M-V in C-PCM": 36.0}, "energy_without_thermal_terms_by_ωB97M-V_kJ_per_mol": -35.4, "note": "By ωB97M-V, with the thermal terms, it lies under a neighbouring minimum, and so is no barrier from that side.", "centre": "Si2", "centre's_charge": 1.9, "centre's_neighbours": [{"atoms": "Si2–N5", "group": "NH(Si), which leaves", "length_ang": 1.687, "bond_order": 0.83, "charge": -1.2, "hydrogen_bonds_accepted": 0}, {"atoms": "Si2–N1", "group": "NH₂", "length_ang": 1.674, "bond_order": 0.89, "charge": -1.05, "hydrogen_bonds_accepted": 0, "angle_from_the_leaving_atom": 123}, {"atoms": "Si2–N3", "group": "NH₃", "length_ang": 1.828, "bond_order": 0.54, "charge": -0.81, "hydrogen_bonds_accepted": 0, "angle_from_the_leaving_atom": 109}, {"atoms": "Si2–F4", "group": "F", "length_ang": 1.615, "bond_order": 0.63, "charge": -0.58, "hydrogen_bonds_accepted": 0, "angle_from_the_leaving_atom": 107}, {"atoms": "Si2–F7", "group": "F", "length_ang": 2.765, "bond_order": 0.06, "charge": -0.69, "hydrogen_bonds_accepted": 3, "angle_from_the_leaving_atom": 80}]}, {"point": "intermediate 1", "what": "an adduct", "molecules": "Si₂H₉N₃F₂ + 2 H₂O", "free_energy_at_25_C_kJ_per_mol": {"ωB97M-V": -51.3, "PBE0-D3(BJ)": -49.5, "r²SCAN-D4": -57.6, "LC-ωPBE-D3(BJ)": -49.1, "CCSD(T)": -49.7, "ωB97M-V in C-PCM": -46.4}, "energy_without_thermal_terms_by_ωB97M-V_kJ_per_mol": -124.8, "centre": "Si2", "centre's_charge": 1.86, "centre's_neighbours": [{"atoms": "Si2–N5", "group": "NH(Si), which leaves", "length_ang": 1.726, "bond_order": 0.77, "charge": -1.19, "hydrogen_bonds_accepted": 0}, {"atoms": "Si2–N1", "group": "NH₃", "length_ang": 1.975, "bond_order": 0.43, "charge": -0.78, "hydrogen_bonds_accepted": 0, "angle_from_the_leaving_atom": 90}, {"atoms": "Si2–N3", "group": "NH₂", "length_ang": 1.737, "bond_order": 0.76, "charge": -1.02, "hydrogen_bonds_accepted": 1, "angle_from_the_leaving_atom": 124}, {"atoms": "Si2–F4", "group": "F", "length_ang": 1.708, "bond_order": 0.49, "charge": -0.64, "hydrogen_bonds_accepted": 0, "angle_from_the_leaving_atom": 91}, {"atoms": "Si2–F7", "group": "F", "length_ang": 1.652, "bond_order": 0.57, "charge": -0.61, "hydrogen_bonds_accepted": 0, "angle_from_the_leaving_atom": 118}]}, {"point": "saddle 2", "what": "Between the two ends of its descents, Si2–O9 forms, H10 moves from O8 to N1 and H21 moves from O9 to O8.", "unstable_mode_per_cm": "954i", "that_mode_mostly_changes": ["N1–H10", "O8–H10"], "free_energy_at_25_C_kJ_per_mol": {"ωB97M-V": 8.9, "PBE0-D3(BJ)": 7.6, "r²SCAN-D4": -9.7, "LC-ωPBE-D3(BJ)": 7.9, "CCSD(T)": 17.3, "ωB97M-V in C-PCM": 13.1}, "energy_without_thermal_terms_by_ωB97M-V_kJ_per_mol": -61.3, "centre": "Si2", "centre's_charge": 1.84, "centre's_neighbours": [{"atoms": "Si2–N5", "group": "NH(Si), which leaves", "length_ang": 1.772, "bond_order": 0.67, "charge": -1.2, "hydrogen_bonds_accepted": 0}, {"atoms": "Si2–N1", "group": "NH₂", "length_ang": 1.845, "bond_order": 0.59, "charge": -0.9, "hydrogen_bonds_accepted": 1, "angle_from_the_leaving_atom": 101}, {"atoms": "Si2–N3", "group": "NH₃", "length_ang": 1.966, "bond_order": 0.44, "charge": -0.75, "hydrogen_bonds_accepted": 0, "angle_from_the_leaving_atom": 92}, {"atoms": "Si2–F4", "group": "F", "length_ang": 1.699, "bond_order": 0.49, "charge": -0.64, "hydrogen_bonds_accepted": 0, "angle_from_the_leaving_atom": 94}, {"atoms": "Si2–F7", "group": "F", "length_ang": 1.687, "bond_order": 0.51, "charge": -0.64, "hydrogen_bonds_accepted": 0, "angle_from_the_leaving_atom": 96}, {"atoms": "Si2–O9", "group": "OH₂", "length_ang": 2.045, "bond_order": 0.33, "charge": -0.72, "hydrogen_bonds_accepted": 0, "angle_from_the_leaving_atom": 173}], "other_changing_bonds": [{"atoms": "N1–H10", "length_ang": 1.342, "bond_order": 0.4}, {"atoms": "O8–H10", "length_ang": 1.178, "bond_order": 0.47}, {"atoms": "O8–H21", "length_ang": 1.548, "bond_order": 0.19}, {"atoms": "O9–H21", "length_ang": 1.028, "bond_order": 0.65}]}, {"point": "intermediate 2", "what": "an adduct", "molecules": "Si₂H₁₁N₃OF₂ + H₂O", "free_energy_at_25_C_kJ_per_mol": {"ωB97M-V": -84.5, "PBE0-D3(BJ)": -76.7, "r²SCAN-D4": -90.4, "LC-ωPBE-D3(BJ)": -84.1, "CCSD(T)": -81.2, "ωB97M-V in C-PCM": -78.2}, "energy_without_thermal_terms_by_ωB97M-V_kJ_per_mol": -161.9, "centre": "Si2", "centre's_charge": 1.85, "centre's_neighbours": [{"atoms": "Si2–N5", "group": "NH(Si), which leaves", "length_ang": 1.783, "bond_order": 0.64, "charge": -1.2, "hydrogen_bonds_accepted": 0}, {"atoms": "Si2–N1", "group": "NH₃", "length_ang": 1.963, "bond_order": 0.43, "charge": -0.75, "hydrogen_bonds_accepted": 0, "angle_from_the_leaving_atom": 93}, {"atoms": "Si2–N3", "group": "NH₃", "length_ang": 1.966, "bond_order": 0.43, "charge": -0.75, "hydrogen_bonds_accepted": 0, "angle_from_the_leaving_atom": 93}, {"atoms": "Si2–F4", "group": "F", "length_ang": 1.721, "bond_order": 0.48, "charge": -0.64, "hydrogen_bonds_accepted": 0, "angle_from_the_leaving_atom": 90}, {"atoms": "Si2–F7", "group": "F", "length_ang": 1.727, "bond_order": 0.49, "charge": -0.66, "hydrogen_bonds_accepted": 0, "angle_from_the_leaving_atom": 178}, {"atoms": "Si2–O9", "group": "OH", "length_ang": 1.746, "bond_order": 0.58, "charge": -0.91, "hydrogen_bonds_accepted": 1, "angle_from_the_leaving_atom": 92}], "imaginary_modes_counted_as_real_per_cm": ["24i"]}, {"point": "saddle 3", "what": "Between the two ends of its descents, H20 moves from O8 to N5.", "unstable_mode_per_cm": "326i", "that_mode_mostly_changes": ["O8–H20", "N5–H20"], "free_energy_at_25_C_kJ_per_mol": {"ωB97M-V": -32.5, "PBE0-D3(BJ)": -33.5, "r²SCAN-D4": -49.5, "LC-ωPBE-D3(BJ)": -36.8, "CCSD(T)": -26.6, "ωB97M-V in C-PCM": -20.4}, "energy_without_thermal_terms_by_ωB97M-V_kJ_per_mol": -112.2, "note": "By ωB97M-V, with the thermal terms, it lies under a neighbouring minimum, and so is no barrier from that side.", "centre": "Si2", "centre's_charge": 1.86, "centre's_neighbours": [{"atoms": "Si2–N5", "group": "NH₂(Si), which leaves", "length_ang": 1.901, "bond_order": 0.51, "charge": -1.0, "hydrogen_bonds_accepted": 0}, {"atoms": "Si2–N1", "group": "NH₃", "length_ang": 1.929, "bond_order": 0.47, "charge": -0.79, "hydrogen_bonds_accepted": 0, "angle_from_the_leaving_atom": 91}, {"atoms": "Si2–N3", "group": "NH₃", "length_ang": 1.967, "bond_order": 0.45, "charge": -0.76, "hydrogen_bonds_accepted": 0, "angle_from_the_leaving_atom": 176}, {"atoms": "Si2–F4", "group": "F", "length_ang": 1.697, "bond_order": 0.51, "charge": -0.64, "hydrogen_bonds_accepted": 0, "angle_from_the_leaving_atom": 92}, {"atoms": "Si2–F7", "group": "F", "length_ang": 1.704, "bond_order": 0.5, "charge": -0.65, "hydrogen_bonds_accepted": 0, "angle_from_the_leaving_atom": 89}, {"atoms": "Si2–O9", "group": "OH", "length_ang": 1.726, "bond_order": 0.6, "charge": -0.94, "hydrogen_bonds_accepted": 0, "angle_from_the_leaving_atom": 94}], "other_changing_bonds": [{"atoms": "N5–H20", "length_ang": 1.164, "bond_order": 0.57}, {"atoms": "O8–H20", "length_ang": 1.398, "bond_order": 0.29}]}, {"point": "intermediate 3", "what": "an adduct", "molecules": "Si₂H₁₂N₃OF₂⁺ + OH⁻", "free_energy_at_25_C_kJ_per_mol": {"ωB97M-V": -31.5, "PBE0-D3(BJ)": -31.3, "r²SCAN-D4": -46.3, "LC-ωPBE-D3(BJ)": -35.2, "CCSD(T)": -26.1, "ωB97M-V in C-PCM": -17.9}, "energy_without_thermal_terms_by_ωB97M-V_kJ_per_mol": -112.9, "centre": "Si2", "centre's_charge": 1.86, "centre's_neighbours": [{"atoms": "Si2–N5", "group": "NH₂(Si), which leaves", "length_ang": 1.921, "bond_order": 0.49, "charge": -0.97, "hydrogen_bonds_accepted": 0}, {"atoms": "Si2–N1", "group": "NH₃", "length_ang": 1.918, "bond_order": 0.48, "charge": -0.8, "hydrogen_bonds_accepted": 0, "angle_from_the_leaving_atom": 91}, {"atoms": "Si2–N3", "group": "NH₃", "length_ang": 1.961, "bond_order": 0.45, "charge": -0.76, "hydrogen_bonds_accepted": 0, "angle_from_the_leaving_atom": 176}, {"atoms": "Si2–F4", "group": "F", "length_ang": 1.696, "bond_order": 0.52, "charge": -0.64, "hydrogen_bonds_accepted": 0, "angle_from_the_leaving_atom": 91}, {"atoms": "Si2–F7", "group": "F", "length_ang": 1.702, "bond_order": 0.5, "charge": -0.65, "hydrogen_bonds_accepted": 0, "angle_from_the_leaving_atom": 88}, {"atoms": "Si2–O9", "group": "OH", "length_ang": 1.724, "bond_order": 0.6, "charge": -0.94, "hydrogen_bonds_accepted": 0, "angle_from_the_leaving_atom": 93}], "imaginary_modes_counted_as_real_per_cm": ["15i"]}, {"point": "saddle 4", "what": "Between the two ends of its descents, H13 moves from N1 to O8.", "unstable_mode_per_cm": "924i", "that_mode_mostly_changes": ["O8–H13", "N1–H13"], "free_energy_at_25_C_kJ_per_mol": {"ωB97M-V": -29.9, "PBE0-D3(BJ)": -31.0, "r²SCAN-D4": -47.1, "LC-ωPBE-D3(BJ)": -34.1, "CCSD(T)": -23.2, "ωB97M-V in C-PCM": -19.8}, "energy_without_thermal_terms_by_ωB97M-V_kJ_per_mol": -106.7, "centre": "Si2", "centre's_charge": 1.85, "centre's_neighbours": [{"atoms": "Si2–N5", "group": "NH₂(Si), which leaves", "length_ang": 1.957, "bond_order": 0.45, "charge": -0.95, "hydrogen_bonds_accepted": 0}, {"atoms": "Si2–N1", "group": "NH₃", "length_ang": 1.864, "bond_order": 0.55, "charge": -0.88, "hydrogen_bonds_accepted": 0, "angle_from_the_leaving_atom": 92}, {"atoms": "Si2–N3", "group": "NH₃", "length_ang": 1.961, "bond_order": 0.45, "charge": -0.76, "hydrogen_bonds_accepted": 0, "angle_from_the_leaving_atom": 175}, {"atoms": "Si2–F4", "group": "F", "length_ang": 1.708, "bond_order": 0.5, "charge": -0.65, "hydrogen_bonds_accepted": 0, "angle_from_the_leaving_atom": 89}, {"atoms": "Si2–F7", "group": "F", "length_ang": 1.707, "bond_order": 0.5, "charge": -0.65, "hydrogen_bonds_accepted": 0, "angle_from_the_leaving_atom": 88}, {"atoms": "Si2–O9", "group": "OH", "length_ang": 1.728, "bond_order": 0.6, "charge": -0.94, "hydrogen_bonds_accepted": 0, "angle_from_the_leaving_atom": 93}], "other_changing_bonds": [{"atoms": "N1–H13", "length_ang": 1.239, "bond_order": 0.49}, {"atoms": "O8–H13", "length_ang": 1.279, "bond_order": 0.38}]}, {"point": "intermediate 4", "what": "an adduct", "molecules": "Si₂H₁₁N₃OF₂ + H₂O", "free_energy_at_25_C_kJ_per_mol": {"ωB97M-V": -46.9, "PBE0-D3(BJ)": -39.4, "r²SCAN-D4": -53.6, "LC-ωPBE-D3(BJ)": -45.2, "CCSD(T)": -41.8, "ωB97M-V in C-PCM": -39.2}, "energy_without_thermal_terms_by_ωB97M-V_kJ_per_mol": -127.7, "centre": "Si2", "centre's_charge": 1.84, "centre's_neighbours": [{"atoms": "Si2–N5", "group": "NH₂(Si), which leaves", "length_ang": 1.989, "bond_order": 0.42, "charge": -0.92, "hydrogen_bonds_accepted": 0}, {"atoms": "Si2–N1", "group": "NH₂", "length_ang": 1.806, "bond_order": 0.64, "charge": -1.01, "hydrogen_bonds_accepted": 1, "angle_from_the_leaving_atom": 93}, {"atoms": "Si2–N3", "group": "NH₃", "length_ang": 1.969, "bond_order": 0.43, "charge": -0.75, "hydrogen_bonds_accepted": 0, "angle_from_the_leaving_atom": 172}, {"atoms": "Si2–F4", "group": "F", "length_ang": 1.724, "bond_order": 0.47, "charge": -0.64, "hydrogen_bonds_accepted": 0, "angle_from_the_leaving_atom": 88}, {"atoms": "Si2–F7", "group": "F", "length_ang": 1.726, "bond_order": 0.49, "charge": -0.65, "hydrogen_bonds_accepted": 0, "angle_from_the_leaving_atom": 86}, {"atoms": "Si2–O9", "group": "OH", "length_ang": 1.729, "bond_order": 0.61, "charge": -0.96, "hydrogen_bonds_accepted": 0, "angle_from_the_leaving_atom": 92}]}, {"point": "saddle 5", "what": "Between the two ends of its descents, Si2–N5 breaks.", "unstable_mode_per_cm": "24i", "that_mode_mostly_changes": ["Si2–N5"], "free_energy_at_25_C_kJ_per_mol": {"ωB97M-V": -35.4, "PBE0-D3(BJ)": -27.2, "r²SCAN-D4": -41.9, "LC-ωPBE-D3(BJ)": -29.5, "CCSD(T)": -29.6, "ωB97M-V in C-PCM": -29.4}, "energy_without_thermal_terms_by_ωB97M-V_kJ_per_mol": -109.0, "centre": "Si2", "centre's_charge": 1.89, "centre's_neighbours": [{"atoms": "Si2–N5", "group": "NH₂(Si), which leaves", "length_ang": 2.921, "bond_order": 0.07, "charge": -1.01, "hydrogen_bonds_accepted": 0}, {"atoms": "Si2–N1", "group": "NH₃", "length_ang": 1.923, "bond_order": 0.48, "charge": -0.75, "hydrogen_bonds_accepted": 0, "angle_from_the_leaving_atom": 77}, {"atoms": "Si2–N3", "group": "NH₂", "length_ang": 1.763, "bond_order": 0.74, "charge": -1.0, "hydrogen_bonds_accepted": 1, "angle_from_the_leaving_atom": 83}, {"atoms": "Si2–F4", "group": "F", "length_ang": 1.689, "bond_order": 0.52, "charge": -0.64, "hydrogen_bonds_accepted": 0, "angle_from_the_leaving_atom": 77}, {"atoms": "Si2–F7", "group": "F", "length_ang": 1.689, "bond_order": 0.51, "charge": -0.63, "hydrogen_bonds_accepted": 0, "angle_from_the_leaving_atom": 79}, {"atoms": "Si2–O9", "group": "OH", "length_ang": 1.671, "bond_order": 0.7, "charge": -0.94, "hydrogen_bonds_accepted": 0, "angle_from_the_leaving_atom": 170}]}, {"point": "the products' complex", "molecules": "SiH₈N₂O₂F₂ + SiH₅N", "free_energy_at_25_C_kJ_per_mol": {"ωB97M-V": -107.6, "PBE0-D3(BJ)": -97.7, "r²SCAN-D4": -114.3, "LC-ωPBE-D3(BJ)": -104.6, "CCSD(T)": -104.4, "ωB97M-V in C-PCM": -99.1}, "energy_without_thermal_terms_by_ωB97M-V_kJ_per_mol": -188.1, "centre": "Si2", "centre's_charge": 1.89, "centre's_neighbours": [{"atoms": "Si2–N5", "group": "NH₂(Si), which leaves", "length_ang": 4.207, "bond_order": 0, "charge": -1.02, "hydrogen_bonds_accepted": 1}, {"atoms": "Si2–N1", "group": "NH₃", "length_ang": 1.938, "bond_order": 0.45, "charge": -0.76, "hydrogen_bonds_accepted": 0}, {"atoms": "Si2–N3", "group": "NH₃", "length_ang": 1.964, "bond_order": 0.43, "charge": -0.76, "hydrogen_bonds_accepted": 0}, {"atoms": "Si2–F4", "group": "F", "length_ang": 1.713, "bond_order": 0.49, "charge": -0.66, "hydrogen_bonds_accepted": 0}, {"atoms": "Si2–F7", "group": "F", "length_ang": 1.727, "bond_order": 0.48, "charge": -0.66, "hydrogen_bonds_accepted": 0}, {"atoms": "Si2–O8", "group": "OH", "length_ang": 1.729, "bond_order": 0.59, "charge": -0.97, "hydrogen_bonds_accepted": 0}, {"atoms": "Si2–O9", "group": "OH", "length_ang": 1.736, "bond_order": 0.59, "charge": -0.97, "hydrogen_bonds_accepted": 0}]}], "another_path": {"mechanism": "associative: the centre takes a new group, and the bond breaks afterwards", "points": ["the reactants' complex", {"point": "saddle 6", "what": "Between the two ends of its descents, Si2–O8 forms.", "unstable_mode_per_cm": "46i", "that_mode_mostly_changes": ["Si2–O8"], "free_energy_at_25_C_kJ_per_mol": {"ωB97M-V": 31.3, "PBE0-D3(BJ)": 29.9, "r²SCAN-D4": 23.2, "LC-ωPBE-D3(BJ)": 30.5, "CCSD(T)": 39.6, "ωB97M-V in C-PCM": 36.9}, "energy_without_thermal_terms_by_ωB97M-V_kJ_per_mol": -28.7, "centre": "Si2", "centre's_charge": 1.89, "centre's_neighbours": [{"atoms": "Si2–N5", "group": "NH(Si), which leaves", "length_ang": 1.691, "bond_order": 0.82, "charge": -1.2, "hydrogen_bonds_accepted": 0}, {"atoms": "Si2–N1", "group": "NH₃", "length_ang": 1.809, "bond_order": 0.58, "charge": -0.84, "hydrogen_bonds_accepted": 0, "angle_from_the_leaving_atom": 111}, {"atoms": "Si2–N3", "group": "NH₂", "length_ang": 1.682, "bond_order": 0.89, "charge": -1.05, "hydrogen_bonds_accepted": 0, "angle_from_the_leaving_atom": 121}, {"atoms": "Si2–F4", "group": "F", "length_ang": 1.62, "bond_order": 0.62, "charge": -0.59, "hydrogen_bonds_accepted": 0, "angle_from_the_leaving_atom": 107}, {"atoms": "Si2–O8", "group": "OH₂", "length_ang": 2.907, "bond_order": 0.05, "charge": -0.81, "hydrogen_bonds_accepted": 0, "angle_from_the_leaving_atom": 77}]}, {"point": "intermediate 5", "what": "an adduct", "molecules": "Si₂H₁₁N₃OF⁺ + F⁻ + H₂O", "free_energy_at_25_C_kJ_per_mol": {"ωB97M-V": 21.8, "PBE0-D3(BJ)": 19.1, "r²SCAN-D4": 10.2, "LC-ωPBE-D3(BJ)": 17.6, "CCSD(T)": 30.7, "ωB97M-V in C-PCM": 29.3}, "energy_without_thermal_terms_by_ωB97M-V_kJ_per_mol": -52.2, "centre": "Si2", "centre's_charge": 1.82, "centre's_neighbours": [{"atoms": "Si2–N5", "group": "NH(Si), which leaves", "length_ang": 1.717, "bond_order": 0.78, "charge": -1.19, "hydrogen_bonds_accepted": 0}, {"atoms": "Si2–N1", "group": "NH₃", "length_ang": 1.858, "bond_order": 0.53, "charge": -0.81, "hydrogen_bonds_accepted": 0, "angle_from_the_leaving_atom": 113}, {"atoms": "Si2–N3", "group": "NH₂", "length_ang": 1.7, "bond_order": 0.86, "charge": -1.04, "hydrogen_bonds_accepted": 0, "angle_from_the_leaving_atom": 131}, {"atoms": "Si2–F4", "group": "F", "length_ang": 1.698, "bond_order": 0.5, "charge": -0.63, "hydrogen_bonds_accepted": 0, "angle_from_the_leaving_atom": 93}, {"atoms": "Si2–O8", "group": "OH₂", "length_ang": 1.929, "bond_order": 0.39, "charge": -0.72, "hydrogen_bonds_accepted": 0, "angle_from_the_leaving_atom": 88}]}, {"point": "saddle 7", "what": "Between the two ends of its descents, H18 moves from O8 to O9 and H22 moves from O9 to F7.", "unstable_mode_per_cm": "667i", "that_mode_mostly_changes": ["O9–H18", "O8–H18"], "free_energy_at_25_C_kJ_per_mol": {"ωB97M-V": 17.6, "PBE0-D3(BJ)": 11.5, "r²SCAN-D4": 0.4, "LC-ωPBE-D3(BJ)": 11.1, "CCSD(T)": 27.8, "ωB97M-V in C-PCM": 23.8}, "energy_without_thermal_terms_by_ωB97M-V_kJ_per_mol": -48.4, "note": "By ωB97M-V, with the thermal terms, it lies under a neighbouring minimum, and so is no barrier from that side.", "centre": "Si2", "centre's_charge": 1.81, "centre's_neighbours": [{"atoms": "Si2–N5", "group": "NH(Si), which leaves", "length_ang": 1.723, "bond_order": 0.77, "charge": -1.18, "hydrogen_bonds_accepted": 0}, {"atoms": "Si2–N1", "group": "NH₃", "length_ang": 1.877, "bond_order": 0.51, "charge": -0.8, "hydrogen_bonds_accepted": 0, "angle_from_the_leaving_atom": 113}, {"atoms": "Si2–N3", "group": "NH₂", "length_ang": 1.705, "bond_order": 0.86, "charge": -1.03, "hydrogen_bonds_accepted": 0, "angle_from_the_leaving_atom": 132}, {"atoms": "Si2–F4", "group": "F", "length_ang": 1.717, "bond_order": 0.47, "charge": -0.64, "hydrogen_bonds_accepted": 0, "angle_from_the_leaving_atom": 91}, {"atoms": "Si2–O8", "group": "OH₂", "length_ang": 1.846, "bond_order": 0.46, "charge": -0.78, "hydrogen_bonds_accepted": 0, "angle_from_the_leaving_atom": 89}], "other_changing_bonds": [{"atoms": "F7–H22", "length_ang": 1.334, "bond_order": 0.26}, {"atoms": "O8–H18", "length_ang": 1.192, "bond_order": 0.44}, {"atoms": "O9–H18", "length_ang": 1.225, "bond_order": 0.41}, {"atoms": "O9–H22", "length_ang": 1.073, "bond_order": 0.58}]}, {"point": "intermediate 6", "what": "an adduct", "molecules": "Si₂H₁₀N₃OF + HF + H₂O", "free_energy_at_25_C_kJ_per_mol": {"ωB97M-V": -29.8, "PBE0-D3(BJ)": -32.4, "r²SCAN-D4": -39.4, "LC-ωPBE-D3(BJ)": -34.6, "CCSD(T)": -26.3, "ωB97M-V in C-PCM": -23.9}, "energy_without_thermal_terms_by_ωB97M-V_kJ_per_mol": -94.7, "centre": "Si2", "centre's_charge": 1.83, "centre's_neighbours": [{"atoms": "Si2–N5", "group": "NH(Si), which leaves", "length_ang": 1.723, "bond_order": 0.78, "charge": -1.18, "hydrogen_bonds_accepted": 0}, {"atoms": "Si2–N1", "group": "NH₂", "length_ang": 1.781, "bond_order": 0.66, "charge": -0.94, "hydrogen_bonds_accepted": 1, "angle_from_the_leaving_atom": 120}, {"atoms": "Si2–N3", "group": "NH₃", "length_ang": 1.986, "bond_order": 0.42, "charge": -0.77, "hydrogen_bonds_accepted": 0, "angle_from_the_leaving_atom": 90}, {"atoms": "Si2–F4", "group": "F", "length_ang": 1.712, "bond_order": 0.49, "charge": -0.63, "hydrogen_bonds_accepted": 0, "angle_from_the_leaving_atom": 91}, {"atoms": "Si2–O9", "group": "OH", "length_ang": 1.681, "bond_order": 0.69, "charge": -0.88, "hydrogen_bonds_accepted": 1, "angle_from_the_leaving_atom": 122}]}, {"point": "saddle 8", "what": "Between the two ends of its descents, H21 moves from F7 to N1.", "unstable_mode_per_cm": "51i", "that_mode_mostly_changes": ["F7–H21", "N1–H21"], "free_energy_at_25_C_kJ_per_mol": {"ωB97M-V": -21.7, "PBE0-D3(BJ)": -24.8, "r²SCAN-D4": -32.6, "LC-ωPBE-D3(BJ)": -28.7, "CCSD(T)": -16.3, "ωB97M-V in C-PCM": -13.5}, "energy_without_thermal_terms_by_ωB97M-V_kJ_per_mol": -90.7, "centre": "Si2", "centre's_charge": 1.84, "centre's_neighbours": [{"atoms": "Si2–N5", "group": "NH(Si), which leaves", "length_ang": 1.715, "bond_order": 0.8, "charge": -1.18, "hydrogen_bonds_accepted": 0}, {"atoms": "Si2–N1", "group": "NH₃", "length_ang": 1.816, "bond_order": 0.6, "charge": -0.87, "hydrogen_bonds_accepted": 0, "angle_from_the_leaving_atom": 120}, {"atoms": "Si2–N3", "group": "NH₃", "length_ang": 1.978, "bond_order": 0.43, "charge": -0.77, "hydrogen_bonds_accepted": 0, "angle_from_the_leaving_atom": 91}, {"atoms": "Si2–F4", "group": "F", "length_ang": 1.704, "bond_order": 0.5, "charge": -0.63, "hydrogen_bonds_accepted": 0, "angle_from_the_leaving_atom": 92}, {"atoms": "Si2–O9", "group": "OH", "length_ang": 1.674, "bond_order": 0.71, "charge": -0.88, "hydrogen_bonds_accepted": 1, "angle_from_the_leaving_atom": 125}], "other_changing_bonds": [{"atoms": "N1–H21", "length_ang": 1.19, "bond_order": 0.54}, {"atoms": "F7–H21", "length_ang": 1.255, "bond_order": 0.31}]}, {"point": "intermediate 7", "what": "an adduct", "molecules": "Si₂H₁₁N₃OF⁺ + F⁻ + H₂O", "free_energy_at_25_C_kJ_per_mol": {"ωB97M-V": -36.2, "PBE0-D3(BJ)": -39.1, "r²SCAN-D4": -48.2, "LC-ωPBE-D3(BJ)": -41.1, "CCSD(T)": -31.3, "ωB97M-V in C-PCM": -27.7}, "energy_without_thermal_terms_by_ωB97M-V_kJ_per_mol": -115.2, "centre": "Si2", "centre's_charge": 1.84, "centre's_neighbours": [{"atoms": "Si2–N5", "group": "NH(Si), which leaves", "length_ang": 1.722, "bond_order": 0.78, "charge": -1.19, "hydrogen_bonds_accepted": 0}, {"atoms": "Si2–N1", "group": "NH₃", "length_ang": 1.966, "bond_order": 0.44, "charge": -0.76, "hydrogen_bonds_accepted": 0, "angle_from_the_leaving_atom": 93}, {"atoms": "Si2–N3", "group": "NH₃", "length_ang": 1.946, "bond_order": 0.47, "charge": -0.77, "hydrogen_bonds_accepted": 0, "angle_from_the_leaving_atom": 92}, {"atoms": "Si2–F4", "group": "F", "length_ang": 1.649, "bond_order": 0.57, "charge": -0.61, "hydrogen_bonds_accepted": 0, "angle_from_the_leaving_atom": 118}, {"atoms": "Si2–O9", "group": "OH", "length_ang": 1.631, "bond_order": 0.8, "charge": -0.97, "hydrogen_bonds_accepted": 0, "angle_from_the_leaving_atom": 125}]}, {"point": "saddle 9", "what": "Between the two ends of its descents, Si2–F7 forms.", "unstable_mode_per_cm": "92i", "that_mode_mostly_changes": ["Si2–F7"], "free_energy_at_25_C_kJ_per_mol": {"ωB97M-V": -5.0, "PBE0-D3(BJ)": -3.1, "r²SCAN-D4": -14.6, "LC-ωPBE-D3(BJ)": -6.3, "CCSD(T)": 2.8, "ωB97M-V in C-PCM": -0.2}, "energy_without_thermal_terms_by_ωB97M-V_kJ_per_mol": -82.5, "centre": "Si2", "centre's_charge": 1.86, "centre's_neighbours": [{"atoms": "Si2–N5", "group": "NH(Si), which leaves", "length_ang": 1.714, "bond_order": 0.76, "charge": -1.21, "hydrogen_bonds_accepted": 0}, {"atoms": "Si2–N1", "group": "NH₃", "length_ang": 1.933, "bond_order": 0.47, "charge": -0.76, "hydrogen_bonds_accepted": 0, "angle_from_the_leaving_atom": 102}, {"atoms": "Si2–N3", "group": "NH₃", "length_ang": 1.935, "bond_order": 0.47, "charge": -0.77, "hydrogen_bonds_accepted": 0, "angle_from_the_leaving_atom": 101}, {"atoms": "Si2–F4", "group": "F", "length_ang": 1.667, "bond_order": 0.56, "charge": -0.61, "hydrogen_bonds_accepted": 0, "angle_from_the_leaving_atom": 106}, {"atoms": "Si2–F7", "group": "F", "length_ang": 2.763, "bond_order": 0.07, "charge": -0.76, "hydrogen_bonds_accepted": 2, "angle_from_the_leaving_atom": 167}, {"atoms": "Si2–O8", "group": "OH", "length_ang": 1.678, "bond_order": 0.69, "charge": -0.95, "hydrogen_bonds_accepted": 0, "angle_from_the_leaving_atom": 104}]}, "intermediate 2", "saddle 3", "intermediate 3", "saddle 4", "intermediate 4", "saddle 5", "the products' complex"]}, "net_reaction": {"about": "That bond's reaction with the neutral reagent, between separate molecules in the continuum with no explicit water, each at 1 mol/L but for water, which is pure. Against eight measured equilibria, ωB97M-V's net reactions are 28 kJ/mol (109%) too favourable for the four in which HF replaces a borate's OH, and 6 (47%) off on average for the rest. Against the NBS tables (Wagman et al., J. Phys. Chem. Ref. Data 11, Suppl. 2, 1982), ωB97M-V in SMD hydrates a lone HF 14 kJ/mol (43%) too weakly, and a water 4 kJ/mol (16%) too strongly, which by itself makes the side with HF too high.", "smiles": "F + N[Si](N)(F)N[SiH3] >> N[SiH3] + N[Si](N)(F)F", "free_energy_at_25_C_kJ_per_mol": {"ωB97M-V": -77.1, "PBE0-D3(BJ)": -72.6, "r²SCAN-D4": -81.5, "LC-ωPBE-D3(BJ)": -72.2, "CCSD(T)": -76.4, "ωB97M-V in C-PCM": -78.3}, "energy_without_thermal_terms_by_ωB97M-V_kJ_per_mol": -70.9}, "other_saddles_or_held_points": {"about": "These are the structures' own B3LYP-D4 energies, with no thermal terms, above the reactants' complex. None is on the paths above.", "list": [{"between": ["intermediate 2", "an adduct"], "is_a_saddle": true, "energy_kJ_per_mol": -23.0, "changing_bonds_ang": ["O–H 1.91", "O–H 1.18", "O–H 1.25"]}, {"between": ["the products' complex", "an adduct"], "is_a_saddle": true, "energy_kJ_per_mol": -19.7, "changing_bonds_ang": ["Si–N 2.49"]}, {"between": ["an adduct", "a side reaction's product"], "is_a_saddle": true, "energy_kJ_per_mol": 9.3, "changing_bonds_ang": ["Si–F 2.31", "Si–F 1.90"]}, {"between": ["the reactants' complex", "intermediate 6"], "is_a_saddle": true, "energy_kJ_per_mol": 14.4, "changing_bonds_ang": ["Si–O 2.96"]}]}, "starts_in_the_search": 10189, "doubts": ["Some of these results are doubtful; see the notes after them."], "series": ["Si–NHSiH₃, with NH₂ or F on the centre, in which what changes is the number of F groups on the centre", "Si(NH₂)₂F–NHSiH₃ with each etchant"], "structures_ang": {"the separate cluster": ["N 1.978 -0.869 -0.623", "Si 0.960 0.347 0.002", "N 0.680 -0.005 1.632", "F 1.819 1.703 -0.305", "N -0.572 0.676 -0.695", "Si -2.114 -0.007 -0.296", "H 1.685 -1.843 -0.571", "H 2.507 -0.700 -1.476", "H 1.382 -0.459 2.212", "H -0.009 0.494 2.191", "H -0.570 1.290 -1.511", "H -3.070 0.368 -1.366", "H -2.635 0.493 1.004", "H -2.042 -1.488 -0.196"], "the reactants' complex": ["N 0.395 2.014 0.326", "Si -0.751 0.954 -0.314", "N -0.026 0.391 -1.875", "F -2.114 1.662 -0.806", "N -1.150 -0.349 0.661", "Si -2.672 -0.940 1.266", "F 1.891 -1.222 -1.347", "O 1.124 -2.187 0.962", "O 3.134 0.722 0.001", "H 0.345 2.246 1.318", "H 0.701 2.825 -0.215", "H 0.365 1.158 -2.440", "H -0.707 -0.092 -2.475", "H -0.346 -0.963 0.894", "H -3.156 -2.114 0.496", "H -3.674 0.146 1.169", "H -2.504 -1.352 2.680", "H 0.792 -0.311 -1.692", "H 1.471 -1.871 0.084", "H 1.780 -1.891 1.610", "H 2.785 -0.038 -0.525", "H 2.318 1.213 0.224"], "saddle 1": ["N 0.678 2.142 -0.334", "Si -0.837 1.431 -0.379", "N -0.989 0.477 -1.930", "F -1.898 2.617 -0.655", "N -1.448 0.514 0.899", "Si -0.662 -0.554 2.030", "F 0.804 -0.787 -0.560", "O 0.216 -3.312 -0.856", "O 3.105 0.101 0.192", "H 0.769 3.132 -0.116", "H 1.533 1.618 -0.152", "H -0.762 1.011 -2.779", "H -1.908 0.039 -2.069", "H -2.463 0.577 1.017", "H 0.734 -0.120 2.250", "H -0.697 -1.980 1.628", "H -1.412 -0.440 3.308", "H -0.277 -0.279 -1.802", "H 0.441 -2.354 -0.712", "H -0.278 -3.564 -0.061", "H 2.239 -0.314 -0.077", "H 3.113 0.048 1.159"], "intermediate 1": ["N 1.215 -1.210 1.011", "Si -0.049 -1.266 -0.505", "N 1.109 -0.417 -1.481", "F -1.140 -1.393 -1.812", "N -1.246 -0.486 0.464", "Si -2.816 0.023 -0.052", "F 0.065 -2.911 -0.408", "O 0.749 2.310 -0.828", "O 1.437 1.627 1.757", "H 1.408 -0.241 1.328", "H 0.851 -1.721 1.821", "H 0.987 -0.468 -2.491", "H 2.102 -0.456 -1.255", "H -1.002 -0.206 1.412", "H -2.777 0.969 -1.198", "H -3.439 0.729 1.099", "H -3.707 -1.103 -0.432", "H 2.117 -1.642 0.787", "H -0.193 2.526 -0.899", "H 0.819 1.362 -1.126", "H 2.311 2.001 1.948", "H 1.201 1.972 0.861"], "saddle 2": ["N -0.905 1.422 -0.244", "Si 0.058 -0.048 0.319", "N 0.701 -1.746 1.074", "F -0.274 -0.898 -1.115", "N 1.692 0.415 -0.186", "Si 2.452 0.112 -1.688", "F 0.153 0.584 1.880", "O -3.156 1.279 0.848", "O -1.725 -0.823 0.952", "H -2.143 1.458 0.274", "H -0.425 2.282 0.029", "H 1.066 -2.363 0.343", "H -0.002 -2.277 1.595", "H 2.210 1.002 0.466", "H 1.727 0.680 -2.862", "H 2.620 -1.341 -1.979", "H 3.809 0.725 -1.665", "H -0.972 1.451 -1.263", "H 1.476 -1.565 1.719", "H -3.857 1.240 0.181", "H -2.444 -0.089 0.979", "H -2.063 -1.500 0.344"], "intermediate 2": ["N 0.897 1.190 1.848", "Si 0.120 0.823 0.083", "N -0.716 0.693 -1.692", "F -1.396 1.366 0.689", "N -0.310 -0.854 0.510", "Si -1.751 -1.410 1.239", "F 0.487 2.464 -0.311", "O 1.642 -1.625 -2.439", "O 1.669 0.318 -0.544", "H 0.177 1.268 2.572", "H 0.395 -1.563 0.323", "H -1.721 0.518 -1.622", "H 1.525 0.434 2.133", "H -0.315 -0.080 -2.232", "H -2.981 -1.138 0.440", "H -2.014 -0.843 2.594", "H -1.655 -2.889 1.401", "H 1.438 2.059 1.871", "H -0.599 1.544 -2.251", "H 1.689 -0.941 -1.722", "H 1.217 -2.388 -2.021", "H 2.204 1.055 -0.869"], "saddle 3": ["N -1.057 1.018 0.759", "Si 0.701 0.330 0.367", "N 1.459 2.032 0.999", "F 2.289 -0.209 0.104", "N -0.022 -1.358 -0.125", "Si -0.129 -1.771 -1.850", "F 0.757 -0.203 1.984", "O -2.366 -1.400 0.895", "O 0.536 0.985 -1.221", "H -1.100 1.524 1.648", "H 0.510 -2.081 0.373", "H 0.896 2.851 0.748", "H -1.741 0.218 0.837", "H 1.588 2.056 2.016", "H -1.245 -1.016 -2.455", "H -0.435 -3.222 -1.924", "H 1.141 -1.522 -2.564", "H -1.402 1.652 0.034", "H 2.384 2.183 0.584", "H -1.095 -1.453 0.316", "H -3.023 -1.588 0.208", "H 1.355 0.975 -1.734"], "intermediate 3": ["N -1.058 0.968 0.798", "Si 0.705 0.359 0.347", "N 1.420 2.083 0.948", "F 2.292 -0.140 0.016", "N 0.026 -1.377 -0.117", "Si -0.110 -1.802 -1.846", "F 0.844 -0.179 1.955", "O -2.376 -1.391 0.970", "O 0.458 0.986 -1.240", "H -1.091 1.453 1.699", "H 0.600 -2.073 0.372", "H 0.880 2.884 0.604", "H -1.724 0.138 0.878", "H 1.465 2.165 1.968", "H -1.264 -1.085 -2.420", "H -0.365 -3.263 -1.903", "H 1.143 -1.507 -2.568", "H -1.442 1.609 0.098", "H 2.376 2.213 0.603", "H -0.980 -1.487 0.324", "H -3.056 -1.553 0.300", "H 1.257 1.000 -1.783"], "saddle 4": ["N -1.082 0.886 0.741", "Si 0.659 0.390 0.297", "N 1.352 2.122 0.900", "F 2.265 -0.071 -0.057", "N 0.080 -1.415 -0.189", "Si -0.072 -1.809 -1.932", "F 0.858 -0.180 1.894", "O -2.512 -1.181 0.794", "O 0.411 0.988 -1.305", "H -1.136 1.324 1.663", "H 0.715 -2.076 0.272", "H 0.846 2.908 0.483", "H -1.842 -0.091 0.801", "H 1.300 2.236 1.917", "H -1.253 -1.110 -2.470", "H -0.287 -3.274 -2.018", "H 1.172 -1.460 -2.644", "H -1.479 1.555 0.077", "H 2.337 2.237 0.643", "H -0.860 -1.570 0.257", "H -2.685 -1.411 1.718", "H 1.215 1.004 -1.841"], "intermediate 4": ["N 0.449 0.793 1.176", "Si 0.113 0.605 -0.588", "N 0.178 2.542 -0.938", "F -1.577 0.786 -0.297", "N -0.152 -1.360 -0.431", "Si -1.802 -1.957 -0.043", "F -0.263 0.405 -2.261", "O 0.951 -1.590 2.390", "O 1.801 0.414 -0.910", "H 0.778 -0.670 1.997", "H 0.176 -1.780 -1.308", "H -0.586 3.042 -0.475", "H 1.316 1.295 1.369", "H 0.111 2.756 -1.937", "H -2.716 -1.602 -1.144", "H -2.216 -1.404 1.258", "H -1.713 -3.434 0.060", "H -0.293 1.269 1.689", "H 1.053 2.956 -0.603", "H 1.906 -1.621 2.544", "H 0.496 -1.699 0.295", "H 1.990 0.254 -1.844"], "saddle 5": ["N -0.135 2.205 -0.274", "Si -0.753 0.447 0.197", "N -0.700 -1.265 0.613", "F -0.299 0.882 1.764", "N 2.152 0.148 0.152", "Si 2.641 -0.610 -1.332", "F -0.480 0.095 -1.432", "O -3.440 -1.715 0.821", "O -2.362 0.897 0.178", "H 0.887 2.225 -0.332", "H -0.409 2.909 0.419", "H -0.267 -1.503 1.503", "H -2.439 -1.697 0.809", "H 2.088 -0.461 0.969", "H 4.073 -1.025 -1.363", "H 2.437 0.350 -2.442", "H 1.819 -1.826 -1.530", "H -0.493 2.508 -1.185", "H -0.343 -1.894 -0.104", "H -3.679 -1.818 1.755", "H 2.674 0.984 0.424", "H -2.973 0.165 0.390"], "the products' complex": ["N -0.393 1.578 -0.109", "Si -1.287 -0.003 -0.787", "N -2.331 -1.489 -1.533", "F -1.511 0.806 -2.281", "N 2.460 1.071 0.796", "Si 2.625 -0.332 1.806", "F -2.780 0.681 -0.251", "O 0.179 -0.676 -1.409", "O -1.094 -0.835 0.723", "H -0.896 1.989 0.682", "H 2.926 1.031 -0.113", "H -3.315 -1.454 -1.251", "H 0.573 1.374 0.214", "H -1.963 -2.393 -1.226", "H 2.203 -1.510 1.010", "H 1.737 -0.161 2.981", "H 4.004 -0.588 2.309", "H -0.321 2.309 -0.822", "H -2.315 -1.490 -2.557", "H 0.631 -1.229 -0.758", "H 2.673 1.972 1.227", "H -1.805 -0.649 1.350"], "saddle 6": ["N -0.474 1.412 -0.909", "Si 0.561 1.220 0.562", "N 2.124 1.758 0.252", "F -0.121 2.334 1.519", "N 0.296 -0.280 1.294", "Si -1.088 -0.909 2.142", "F -2.360 -0.256 -1.008", "O 1.544 -0.673 -1.414", "O -0.756 -2.172 -1.616", "H 0.066 1.196 -1.756", "H -0.830 2.369 -1.018", "H 2.762 1.207 -0.316", "H -0.782 -2.819 -0.895", "H 1.057 -0.948 1.154", "H -1.595 -2.148 1.505", "H -0.734 -1.239 3.547", "H -2.134 0.137 2.139", "H 0.754 -1.260 -1.527", "H 1.858 -0.500 -2.313", "H -1.337 0.716 -0.928", "H 2.613 2.324 0.944", "H -1.426 -1.470 -1.360"], "intermediate 5": ["N -0.553 1.387 -0.984", "Si 0.626 0.738 0.297", "N 2.163 1.465 0.312", "F -0.024 1.817 1.436", "N 0.028 -0.635 1.136", "Si -0.932 -0.633 2.576", "F -2.291 -0.429 -1.736", "O 1.276 -0.460 -1.067", "O -0.420 -2.030 -2.083", "H -0.076 1.670 -1.848", "H -1.059 2.212 -0.646", "H 2.989 1.078 -0.132", "H -0.551 -2.819 -1.536", "H 0.254 -1.559 0.772", "H -1.230 -2.053 2.894", "H -0.236 -0.035 3.745", "H -2.221 0.086 2.408", "H 0.613 -1.146 -1.490", "H 1.808 -0.086 -1.788", "H -1.289 0.662 -1.274", "H 2.379 2.217 0.960", "H -1.254 -1.447 -1.952"], "saddle 7": ["N -0.587 1.354 -1.015", "Si 0.634 0.709 0.256", "N 2.143 1.502 0.289", "F -0.045 1.816 1.380", "N 0.025 -0.627 1.159", "Si -0.934 -0.561 2.595", "F -2.252 -0.631 -1.795", "O 1.251 -0.463 -1.029", "O -0.304 -2.014 -2.034", "H -1.114 2.161 -0.667", "H -1.288 0.618 -1.301", "H 2.324 2.275 0.922", "H -0.382 -2.811 -1.486", "H 0.252 -1.562 0.828", "H -1.234 -1.967 2.977", "H -0.244 0.083 3.743", "H -2.227 0.145 2.400", "H 0.517 -1.262 -1.524", "H 1.821 -0.098 -1.723", "H -0.121 1.654 -1.879", "H 2.985 1.148 -0.153", "H -1.222 -1.467 -1.942"], "intermediate 6": ["N 1.533 0.031 0.676", "Si 0.055 0.056 -0.318", "N -0.934 0.734 1.265", "F 0.925 -0.484 -1.689", "N -0.966 -1.331 -0.369", "Si -0.868 -2.644 -1.494", "F 1.760 -2.082 1.950", "O 0.057 3.923 0.282", "O -0.369 1.511 -1.045", "H -0.074 3.089 -0.222", "H 2.384 0.072 0.112", "H -1.930 0.864 1.056", "H -0.884 0.104 2.072", "H -1.703 -1.430 0.328", "H -1.937 -3.607 -1.120", "H 0.433 -3.360 -1.444", "H -1.099 -2.229 -2.901", "H 1.610 0.762 1.387", "H -0.592 1.648 1.581", "H 1.009 3.955 0.454", "H 1.650 -1.183 1.399", "H -0.060 1.600 -1.959"], "saddle 8": ["N -1.270 -1.673 -0.463", "Si -0.139 -0.257 -0.367", "N -1.111 0.273 1.272", "F 0.607 -0.709 -1.831", "N 1.333 -0.379 0.504", "Si 2.876 -0.862 -0.125", "F -3.587 -0.918 -0.656", "O -0.355 3.572 0.351", "O -0.748 1.159 -1.021", "H -0.485 2.747 -0.165", "H -1.046 -2.295 -1.245", "H -2.114 0.395 1.092", "H -1.030 -0.403 2.040", "H 1.334 -0.159 1.499", "H 3.827 -0.837 1.016", "H 3.387 0.055 -1.176", "H 2.860 -2.235 -0.690", "H -1.251 -2.256 0.382", "H -0.774 1.171 1.636", "H 0.603 3.629 0.478", "H -2.402 -1.322 -0.581", "H -0.514 1.303 -1.950"], "intermediate 7": ["N -0.920 1.271 1.839", "Si -0.449 0.748 0.003", "N -0.146 0.412 -1.890", "F -1.708 1.707 -0.461", "N -0.759 -0.919 0.302", "Si -1.246 -1.847 1.686", "F 2.921 1.268 -1.313", "O 2.383 -1.061 -2.198", "O 0.989 1.487 0.223", "H -0.299 0.881 2.556", "H -0.608 -1.525 -0.505", "H -0.969 0.012 -2.351", "H -0.819 2.289 1.918", "H 0.650 -0.230 -2.068", "H -2.581 -1.425 2.189", "H -0.294 -1.694 2.817", "H -1.300 -3.267 1.272", "H -1.885 1.066 2.120", "H 0.068 1.282 -2.389", "H 2.692 -0.173 -1.838", "H 2.512 -1.689 -1.472", "H 1.768 1.406 -0.439"], "saddle 9": ["N 0.848 -1.844 -0.710", "Si 0.404 -0.123 0.050", "N -0.001 1.768 0.018", "F 1.870 0.352 -0.584", "N 0.673 -0.385 1.723", "Si -0.443 -0.974 2.902", "F -0.361 -0.240 -2.602", "O -1.225 -0.464 -0.166", "O -0.414 2.278 -2.839", "H 0.285 -2.603 -0.316", "H -0.428 1.268 -2.832", "H -0.191 2.104 -0.947", "H 1.605 -0.161 2.072", "H 0.764 2.341 0.387", "H -0.966 -2.321 2.554", "H -1.620 -0.081 3.067", "H 0.274 -1.060 4.198", "H 1.835 -2.102 -0.618", "H -0.835 1.974 0.575", "H -1.385 -0.498 -1.135", "H 0.623 -1.777 -1.713", "H -1.311 2.547 -3.084"]}, "notes_on_the_results": {"doubts": ["For saddle 5: the surface is so flat that the vibrations don't confirm it as a saddle."]}, "run_times": ["search by a learned potential (OrbMol-v2) plus a model of solvation, 3 runs (8 to 22 atoms): 125 to 1,161 s each on 16 vCPUs (AMD EPYC).", "convergence of saddles, with the descents to their ends, by B3LYP-D4 in C-PCM water, in PySCF, 17 runs (22 atoms): 79 to 568 s each on 8 vCPUs (AMD EPYC, Intel Xeon).", "relaxation of the lowest candidates by B3LYP-D4 in C-PCM water, in PySCF, 11 runs (22 atoms): 42 to 357 s each on 8 vCPUs (AMD EPYC, Intel Xeon).", "vibrations by B3LYP-D4 in C-PCM water, in PySCF, 19 runs (14 to 22 atoms): 147 to 570 s each on 16 vCPUs (AMD EPYC, Intel Xeon).", "def2-TZVPD single points in PySCF, in four functionals in SMD water, and in ωB97M-V also in C-PCM and a vacuum, 28 runs (2 to 22 atoms): 11 to 607 s each on 4 vCPUs (AMD EPYC, Intel Xeon).", "relaxation of the lowest candidates by B3LYP-D4 in C-PCM water, in PySCF, 5 runs (2 to 14 atoms): 12 to 169 s each on 4 vCPUs (AMD EPYC, Intel Xeon).", "vibrations by B3LYP-D4 in C-PCM water, in PySCF, 4 runs (2 to 9 atoms): 7 to 103 s each on 4 vCPUs (AMD EPYC).", "search by a learned potential (OrbMol-v2) plus a model of solvation, 3 runs (2 to 9 atoms): 11 to 204 s each on 4 vCPUs (AMD EPYC)."]}